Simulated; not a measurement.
{"formula": "Mg3MnI8", "space_group": "R-3m", "property": "magnetic ground state among collinear orders", "method": {"name": "r²SCAN+U+rVV10 (U = 1.7 eV on Mn)", "program": "dft", "known_error": "On oxides and halides with a U in our tests, it told rightly whether a magnet has a net moment or is an antiferromagnet in 158 of 184, missed measured ordered moments by 0.3 μB on average, and gave an order to 10 of 11 that really have none. Its competing phases and elements may have used any of our builds. Put on one zero, their energies agreed within 0.13 meV per atom in nine of ten, but about one magnetic run in fifty ended in another state."}, "notes": ["The moments are spins alone, and a site's is that within a sphere whose radius is about 0.4 of its atom's shortest bond.", "The values with spin–orbit coupling rest on a further run, with no atom moved and the spins started along c. All the others leave it out.", "In our tests on five chlorides and bromides, the gap in r²SCAN with a U was up to 1.5 eV too narrow."], "caution": "Some of these results are doubtful; see the notes after them.", "values": {"magnetic_order": "antiferromagnetic", "kind_of_order_is_decided_in_this_method": true, "net_moment_μB_per_formula_unit": 0.0, "site_moments_μB": {"Mn": [4.62, -4.62]}, "with_spin_orbit": {"sizes_of_spin_moments_μB": {"Mn": 4.62}}, "without_it_on_the_same_k_points": {"sizes_of_spin_moments_μB": {"Mn": 4.62}}, "list_of_orders": [{"order": "the ground state's order (spins opposed in 2/3 of the Mn–Mn pairs at 8.30 Å and 2/3 at 8.40 Å)", "energy_meV_per_magnetic_atom": -1.8}, {"order": "spins opposed in 2/3 of the Mn–Mn pairs at 8.30 Å and 1/3 at 8.40 Å", "energy_meV_per_magnetic_atom": -1.5}, {"order": "spins opposed in none of the Mn–Mn pairs at 8.30 Å and all at 8.40 Å", "energy_meV_per_magnetic_atom": -0.9}, {"order": "parallel spins", "energy_meV_per_magnetic_atom": 0}]}, "structure": {"cell": {"a": 8.302, "c": 20.682}, "sites": [["Mg", "9d", 0.5, 0, 0.5], ["Mn", "3b", 0, 0, 0.5], ["I", "6c", 0, 0, 0.2474], ["I", "18h", 0.1666, 0.8334, 0.5807]], "relaxed_in": "r²SCAN+U+rVV10 (U = 1.7 eV on Mn)", "starting_structure": "a calculated one from the Alexandria database"}, "ground_state": {"method": "r²SCAN+U+rVV10", "program": "dft", "energy_above_hull_meV_per_atom": 1}, "notes_on_the_results": {"notes": ["By their coarse meshes of k-points, the list's energies can be several meV off.", "The crystal's relaxation began in space group C2/m with 12 atoms in the primitive cell, and ended within 0.03 Å of the higher symmetry of space group R-3m.", "Spins are opposed in 2/3 of the Mn–Mn pairs at 8.30 Å and in 2/3 at 8.40 Å. The spins form alternating (1 −1 2) layers, 5.9 Å apart. With its spins parallel, the net moment is 5.00 μB per formula unit, which counts the spin outside the spheres too. The spins lie 8.3 Å or more apart and hardly couple, so they would be paramagnetic at all but the lowest temperatures.", "This is the lowest state found from eight collinear starts. The list's distances and energies, per Mn, are from rougher runs with fewer k-points, on the structure relaxed from parallel spins. With the two compared states relaxed and with the full k-points, this state lies 1.8 meV per Mn below parallel spins."]}}